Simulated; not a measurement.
{"formula": "NbSiSe", "space_group": "P4/nmm", "property": "one free layer's structure and bands, and the energy to peel it off the crystal", "method": {"name": "r²SCAN+rVV10", "program": "dft", "known_error": "In our tests its exfoliation energies lay within the wide scatter of measurements for three crystals and 35% under the one measurement for a fourth, and of gapless layers only graphene has been compared, whose work function it put 0.3 eV too low."}, "notes": ["The layer's values leave out spin–orbit coupling.", "The shortest contact between the crystal's layers is Se–Se.", "The layer was relaxed with about 14 Å of vacuum between its images, keeping its symmetry, and wasn't tested for distortions or unstable vibrations. Its cell is converged to about 0.3% by its stress, with any steps made between relaxations in fixed cells.", "The space group and the ground state are the bulk crystal's, as are the sizes of the errors in the later notes, though their warnings about the method hold for the layer too."], "values": {"exfoliation_energy_meV_per_Å2": 27.2, "exfoliation_energy_meV_per_atom": 53, "layer_band_gap_eV": 0.0, "layer_states_at_fermi_level_per_eV_per_atom": 0.35, "layer_work_function_eV": 4.64, "layer_magnetic_order": "none", "layer_thickness_between_outermost_nuclei_Å": 6.44, "layer_strain_when_freed_percent": 0.0, "layer_spacing_in_the_crystal_Å": 9.42, "shortest_contact_between_layers_Å": 3.85}, "structure": {"free_layer": {"layer_group_in_its_standard_setting": "p4/nmm", "cell": {"a": 3.428, "b": 3.428, "gamma": 90.0}, "columns": ["element", "x", "y", "height_Å"], "atoms": [["Nb", 0.5, 0.5, -1.996], ["Nb", 0.0, 0.0, 1.996], ["Si", 0.0, 0.5, 0.0], ["Si", 0.5, 0.0, 0.0], ["Se", 0.0, 0.0, -3.219], ["Se", 0.5, 0.5, 3.219]], "relaxed_in": "r²SCAN+rVV10"}, "bulk_crystal": {"origin_choice": 2, "cell": {"a": 3.428, "c": 9.422}, "sites": [["Nb", "2c", 0.25, 0.25, 0.2117], ["Si", "2a", 0.75, 0.25, 0], ["Se", "2c", 0.25, 0.25, 0.659]], "relaxed_in": "r²SCAN+rVV10", "starting_structure": "a calculated one from the Alexandria database"}}, "ground_state": {"method": "r²SCAN+rVV10", "program": "dft", "energy_above_hull_meV_per_atom": 29, "magnetic_order": "none"}, "run_times": {"this_property": ["r²SCAN+rVV10 single point, 5 runs (6 atoms): from 10 s (256 k-points, cell with vacuum) to 26 s (256 k-points, spin-polarised, cell with vacuum) on 4 vCPUs (AMD EPYC), summing to 84 s.", "r²SCAN+rVV10 single point (6 atoms, 1,792 k-points): 13 s on 16 vCPUs (AMD EPYC).", "r²SCAN+rVV10 relaxation in a fixed cell, 2 runs (6 atoms, 256 k-points, cell with vacuum, 5 steps): 8 to 10 s each on 16 vCPUs (AMD EPYC).", "r²SCAN+rVV10 single point with band energies (6 atoms, 256 k-points, bands at 120 k-points, cell with vacuum): 6 s on 16 vCPUs (AMD EPYC).", "Together these used 15 vCPU-minutes."]}}